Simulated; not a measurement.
{"formula": "Y", "space_group": "P6_3/mmc", "property": "relaxed structure and ground state", "method": {"name": "BEEF-vdW", "program": "VASP 6.6.1", "in_general": "The crystal is relaxed with density functional theory in VASP, a plane-wave PAW code, using BEEF-vdW, a nonlocal van der Waals functional that was trained on molecules, solids and surfaces, with spin. DFT starts from a learned potential's guess (PET-MAD or PET-OMat) where that lies near the starting structure, and from the starting structure too where the guess goes far. A few collinear magnetic orders are tried wherever a moment survives, and the relaxation keeps the starting symmetry unless such an order lowers it. All this is at 0 K, for perfectly ordered crystals, without zero-point energy, spin–orbit coupling or a Hubbard U. VASP gives the energies, forces and stresses, and our own optimiser moves the atoms and the cell, with the stress corrected for the finite cutoff."}, "structure": {"cell": {"a": 3.655, "c": 5.672}, "sites": [["Y", "2c", "1/3", "2/3", 0.25]], "relaxed_in": "BEEF-vdW", "starting_structure": "a measured one from the Crystallography Open Database", "before_relaxation": {"space_group": "P6_3/mmc", "cell": {"a": 3.651, "c": 5.747}, "sites": [["Y", "2c", "1/3", "2/3", 0.25]]}}, "values": {"volume_Å3_per_atom": 32.8, "density_g_per_cm3": 4.5, "formation_energy_eV_per_atom": 0.0, "band_gap_eV": 0.0, "magnetic_order": "none"}, "measured": ["Measured at an unlisted temperature: a = 3.647 Å and c = 5.731 Å (Spedding et al., Acta Crystallographica, 1956; COD 9010984). The relaxed volume is 0.6% smaller.", "The calculation began from the structure of COD 1539818 (Journal of Nuclear Materials 2, 209, 1960)."], "notes_on_the_results": {"notes": ["Relaxed Y: space group P6_3/mmc, 2 atoms in the primitive cell, 32.80 Å³ per atom, 4.50 g/cm³", "Neighbours: Y has 12 Y (6 at 3.53 and 6 at 3.65 Å) [anticuboctahedron].", "Formation energy: 0.000 eV per atom, from hcp Y (space group P6_3/mmc).", "Magnetism: no moments. Weak ones appear on a coarse mesh of k-points, but not on the finest.", "Band gap (BEEF-vdW): none, so it is a metal. The density of states at the Fermi level, averaged over about 0.1 eV, is 1.94 per eV per atom."]}, "run_times": {"this_calculation": ["VASP, BEEF-vdW single point, 7 runs (light settings): from 15 s (2 atoms, 847 k-points, spin-polarised) to 2.5 min (4 atoms, 378 k-points, spin-polarised) on 16 vCPUs, summing to 7.6 min.", "The learned potential PET-OMat, finite-difference Hessian to precondition DFT's relaxation, 5 runs (2 atoms): 8 to 10 s each on 4 vCPUs (AMD EPYC), summing to 46 s.", "VASP, BEEF-vdW relaxation, 5 runs (2 atoms): from 2.6 min (2,250 k-points, 4 steps) to 5.2 min (2,250 k-points, spin-polarised, 4 steps) on 16 vCPUs (AMD EPYC), summing to 18 min.", "VASP, BEEF-vdW single point with band energies (2 atoms, 847 k-points, bands at 174 k-points): 62 s on 16 vCPUs (AMD EPYC).", "Together these used 7.2 vCPU-hours."]}}